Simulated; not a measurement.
{"formula": "LiAmTi2O6", "space_group": "Pmc2_1", "property": "effective masses", "method": {"name": "r²SCAN without spin–orbit coupling or phonons, as the bare bands' conductivity masses, averaged over each edge's carriers at 300 K", "program": "The DFT code and BoltzTraP2 26.3.1"}, "notes": ["A carrier's mass is the harmonic mean over directions.", "The distance to the next band is the least at one k-point, among the states within 0.1 eV of the edge.", "The moments are held in their order, which a real crystal may have lost at 300 K. Another order, even of nearly the same energy, can halve or double a heavy mass.", "Values are capped at 50 mₑ. A heavier mass is only rough, and the interpolation's noise can make it far too light.", "In reality an actinide's 5f bands are much changed by spin–orbit coupling and by correlation, which are left out, so the figures for any edge that is made of them are only a rough guide.", "Coordinates of k are in the reciprocal axes of the conventional cell.", "The remaining notes are on the crystal's structure and ground state.", "Nearly all the compounds of Am from which the hull is built are copies of like elements' compounds, so a missing competing phase is likelier than usual.", "A partly filled 5f shell has several states in r²SCAN, and a calculation can end in one that is up to 0.1 eV per atom above the lowest, with another gap and another ranking of the magnetic orders. In our tests against measurement, r²SCAN bound trivalent americium too weakly, by about 0.8 eV for each Am atom, and tetravalent by 0.4. So it can make americium divalent where it really isn't.", "The ground state's moments on americium are the spins alone, without the orbital moments that spin–orbit coupling brings. In trivalent americium, the usual kind, the orbital moment cancels the spin, so americium may really have no moment.", "r²SCAN puts the filled 5f levels of americium too high and the empty ones too low, so the real gap may be much wider than r²SCAN's, as it was by 1.5 to 2 eV in our tests of three dioxides.", "With spin–orbit coupling a gap in r²SCAN is usually too narrow, so it needn't be nearer the real one than the gap without.", "r²SCAN can choose the wrong magnetic order, or give one to a crystal that really has none."], "caution": "Some of these results are doubtful; see the notes after them.", "structure": {"cell": {"a": 7.623, "b": 5.313, "c": 5.499}, "sites": [["Li", "2a", 0, 0.2095, 0], ["Am", "2b", 0.5, 0.2383, 0.0781], ["Ti", "4c", 0.2342, 0.2617, 0.5981], ["O", "2a", 0, 0.1549, 0.6257], ["O", "2b", 0.5, 0.3268, 0.6409], ["O", "4c", 0.2155, 0.438, 0.936], ["O", "4c", 0.2971, 0.0433, 0.3442]], "relaxed_in": "r²SCAN", "starting_structure": "a guess, made by putting other elements into another crystal's structure, with its cell estimated from like compounds, by learned potentials and a fit to DFT's volumes"}, "values": {"electron_mass_mₑ": 9.5, "electron_masses_by_direction_mₑ": {"along b": 4.5, "along c": 11, "along a": "over 50"}, "electron_density_of_states_mass_mₑ": 9.5, "effective_density_of_conduction_states_at_300_K_per_cm3": 7.3e+20, "conduction_bottom_at": "zone-boundary point k = (0, 0.5, 0.5)", "distance_to_the_next_conduction_band_of_its_spin_eV": 0.72, "hole_mass_mₑ": 31, "hole_masses_by_direction_mₑ": {"along b": 19, "along c": 42, "along a": "over 50"}, "hole_density_of_states_mass_mₑ": 23, "effective_density_of_valence_states_at_300_K_per_cm3": 2.7e+21, "valence_top_at": "near k = (0.5, 0.11, 0.17)", "distance_to_the_next_valence_band_of_its_spin_eV": 0.03}, "ground_state": {"method": "r²SCAN", "program": "dft", "energy_above_hull_meV_per_atom": 15, "magnetic_order": "antiferromagnetic"}, "notes_on_the_results": {"notes": ["Electrons, whose edge lies at the zone-boundary point k = (0, 0.5, 0.5): 4.55 mₑ along b, 10.9 along c and 210 along a, with a harmonic mean of 9.47. Their density-of-states mass, with all bands and valleys, is 9.49 mₑ. At the edge's own wavevector, the next band of its spin lies 0.86 eV higher. Among the states within 0.1 eV of the edge, that vertical distance falls to about 0.72 eV.", "The valence band comes within 0.02 eV of its top at a point near k = (0.47, 0.1, 0.19) too.", "Holes, whose edge lies at a point near k = (0.5, 0.11, 0.17): 18.9 mₑ along b, 42.4 along c and 52 along a, with a harmonic mean of 31.3. Their band comes within 0.02 eV of that edge at a point near k = (0.47, 0.1, 0.19). Their density-of-states mass, with all bands and valleys, is 22.5 mₑ. At the edge's own wavevector, the next band of its spin lies 0.10 eV lower. Among the states within 0.1 eV of the edge, that vertical distance falls to about 0.03 eV.", "HSE06 puts the conduction bottom at Γ, so the electrons' masses may differ from these.", "HSE06 puts the valence top at Γ, so the holes' masses may differ from these.", "The gap of these bands, 0.67 eV, is well under HSE06's, 3.21, so their edges may be other states than the real ones, or have other shapes."], "on_the_method": {"known_error": "We have no test on magnets or on bands as narrow as its electrons' and holes', whose masses depend strongly on the functional, and whose real carriers often hop as small polarons."}}, "run_times": {"this_property": ["r²SCAN single point with band energies, 5 runs (20 atoms, 200 k-points, spin-polarised): from 64 s (bands at 78 k-points) to 4.3 min (bands at 290 k-points) on 16 vCPUs, summing to 12 min.", "BoltzTraP2, band interpolation and Boltzmann transport (20 atoms, 8 bands, 328 irreducible k-points): 5 s on 4 vCPUs (Intel Xeon).", "Together these used 3.1 vCPU-hours."]}}